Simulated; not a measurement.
{"formula": "Cu2O3", "space_group": "Cmmm", "property": "electric field gradients and quadrupole couplings", "method": {"name": "r²SCAN", "program": "dft", "known_error": "In our tests on 74 crystals, none a known magnet or with a U, 83 quadrupole couplings lay typically 10% from the measured ones, but small ones can be far off, and in four salts with nearly degenerate d orbitals Fe's Mössbauer splittings were mostly 1.6 to 3 times too large."}, "notes": ["The gradients are for atoms at rest. Vzz is the tensor's principal value of largest size. A coupling is the size of eQVzz/h, for the isotope's tabulated quadrupole moment Q (Stone, IAEA, INDC(NDS)-0833, 2021). A site's number counts its element's sites in the structure's order.", "The gradients are those of the magnetic state, whose order, uneven filling of the orbitals or slight distortion can give a site a gradient or an asymmetry that the structure's symmetry forbids. Where it makes a site's atoms differ, the largest is given. An NQR line leaves out the hyperfine field of that order, which would split it.", "The remaining notes are on the crystal's structure and ground state.", "Without a U, r²SCAN can turn an insulating oxide or halide with moments into a metal.", "r²SCAN can give a metal moments that are too large, or that the real one lacks, and can choose the wrong order."], "caution": "Some of these results are doubtful; see the notes after them.", "values": {"sites": {"Cu1": {"Vzz_1e21_V_per_m2": -15.2, "asymmetry": 0.17, "Vzz_axis": "along a", "isotope": "63Cu", "quadrupole_coupling_size_MHz": 80.8, "highest_NQR_line_MHz": 40.6}, "Cu2": {"Vzz_1e21_V_per_m2": -3.08, "asymmetry": 0.02, "Vzz_axis": "along c", "isotope": "63Cu", "quadrupole_coupling_size_MHz": 16.4, "highest_NQR_line_MHz": 8.18}, "Cu3": {"Vzz_1e21_V_per_m2": -2.2, "asymmetry": 0.15, "Vzz_axis": "at 77° to its shortest bond (to O)", "isotope": "63Cu", "quadrupole_coupling_size_MHz": 11.7, "highest_NQR_line_MHz": 5.87}, "O1": {"Vzz_1e21_V_per_m2": -3.57, "asymmetry": 0.53, "isotope": "17O", "quadrupole_coupling_size_MHz": 2.21, "highest_NQR_line_MHz": 0.63}, "O2": {"Vzz_1e21_V_per_m2": -11.4, "asymmetry": 0.36, "isotope": "17O", "quadrupole_coupling_size_MHz": 7.08, "highest_NQR_line_MHz": 2.07}}}, "structure": {"cell": {"a": 7.301, "b": 9.438, "c": 2.867}, "sites": [["Cu", "2a", 0, 0, 0], ["Cu", "2b", 0.5, 0, 0], ["Cu", "4f", 0.25, 0.25, 0.5], ["O", "4j", 0, 0.1301, 0.5], ["O", "8p", 0.1804, 0.3686, 0]], "relaxed_in": "r²SCAN", "starting_structure": "a calculated one from the Alexandria database"}, "ground_state": {"method": "r²SCAN", "program": "dft", "energy_above_hull_meV_per_atom": 79, "magnetic_order": "ferromagnetic", "kind_of_order_is_decided_in_this_method": false}, "notes_on_the_results": {"notes": ["At Cu3, a coarser mesh of k-points changes the gradient by 5%.", "By Löwdin's projections, Cu1's d orbitals hold 9.16 electrons, and dxy + dx²−y² − (dxz + dyz)/2 − dz² is −0.66, with z along the axis of Vzz; Cu2's d orbitals hold 9.16 electrons, and dxy + dx²−y² − (dxz + dyz)/2 − dz² is −0.59, with z along the axis of Vzz; Cu3's d orbitals hold 9.05 electrons, and dxy + dx²−y² − (dxz + dyz)/2 − dz² is −0.19, with z along the axis of Vzz. These counts move charge from anions to cations, so they compare only between sites with like neighbours, and to about 0.03 electron. A positive imbalance makes Vzz more positive, but uneven p orbitals, which aren't counted, often outweigh it.", "At O1 and O2, a coarser mesh of k-points may change the gradient by up to a quarter, or by 0.04 × 10²¹ V/m² where it is small.", "The remaining notes are on the crystal's structure and ground state.", "Another structure of this formula, one from the Materials Project in space group Fdd2, lies 6 meV per atom below the crystal.", "The magnetic order is undecided, since the lowest states are too close to rank with confidence."]}, "run_times": {"this_property": ["r²SCAN single point with electric field gradients, 2 runs (10 atoms, spin-polarised): 51 s (1,782 k-points) and 1.8 min (3,872 k-points) on 16 vCPUs (AMD EPYC).", "r²SCAN single point (10 atoms, 1,056 k-points, spin-polarised): 43 s on 16 vCPUs (AMD EPYC).", "Together these used 53 vCPU-minutes."]}}